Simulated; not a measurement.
{"formula": "Pt6B", "space_group": "C2/c", "property": "plasma frequency and Fermi velocity", "method": {"name": "r²SCAN", "program": "The DFT code and BoltzTraP2 26.3.1", "known_error": "In our tests on 28 metals, its plasma frequencies missed the measured ones by 13% in the median and were mostly too high, most of all in the magnets Fe and FeSn, at 1.7 and 2.6 times the measured."}, "notes": ["BoltzTraP2 interpolated the bands from 13340 irreducible k-points. The sums over the Fermi surface are at 300 K, without spin–orbit coupling. The plasma frequency is Drude's, unscreened. All electrons are taken to have one mean free path λ, which isn't calculated. Correlations that make electrons heavier are left out."], "caution": "The crystal's structure or ground state is in some doubt; see the notes after the results.", "values": {"plasma_frequency_eV": 5.63, "rms_fermi_velocity_1e5_m_per_s": 4.28, "resistivity_times_mean_free_path_1e-16_ohm_m2": 7.69, "lowest_plasma_frequency_eV": 5.07, "highest_plasma_frequency_eV": 5.93, "resistivity_times_mean_free_path_along_best_axis_1e-16_ohm_m2": 7.11, "resistivity_times_mean_free_path_along_worst_axis_1e-16_ohm_m2": 8.73}, "structure": {"cell": {"a": 5.006, "b": 8.58, "c": 9.505, "beta": 99.73}, "sites": [["Pt", "8f", 0.1144, 0.0809, 0.1223], ["Pt", "8f", 0.1307, 0.4086, 0.1206], ["Pt", "8f", 0.1304, 0.2468, 0.6217], ["B", "4e", 0, 0.5795, 0.25]], "relaxed_in": "r²SCAN", "starting_structure": "a calculated one, made by putting other elements into a structure from the Materials Project or the Crystallography Open Database and relaxing it with the learned potential PET-OMat"}, "ground_state": {"method": "r²SCAN", "program": "dft", "energy_above_hull_meV_per_atom": 40, "magnetic_order": "none"}, "notes_on_the_results": {"notes": ["The plasma frequency is 5.93 eV along b, 5.83 at 4° from a and 5.07 at 4° from the normal to the ab plane, with a root mean square of 5.63. On their own k-mesh, these sums have 0.95 states per eV and atom at the Fermi level.", "The resistivity times λ is 7.11 × 10⁻¹⁶ Ω m² along b, 7.40 at 6° from a and 8.73 at 6° from the normal to the ab plane, with a harmonic mean of 7.69.", "The remaining notes are on the crystal's structure and ground state.", "Another structure of this formula, one from our own calculations in space group Cc, lies 31 meV per atom below the crystal."]}, "run_times": {"this_property": ["r²SCAN single point with band energies, 38 runs (14 atoms, 256 k-points): from 19 s (bands at 113 k-points) to 59 s (bands at 785 k-points) on 16 vCPUs, summing to 25 min.", "BoltzTraP2, band interpolation and Boltzmann transport, 4 runs (14 atoms): from 8 s (13 bands, 113 irreducible k-points) to 33 s (14 bands, 2,289 irreducible k-points) on 4 vCPUs (Intel Xeon), summing to 63 s.", "BoltzTraP2, band interpolation and Boltzmann transport, 2 runs (14 atoms, 14 bands): 2.2 min (6,512 irreducible k-points) and 13 min (13,340 irreducible k-points) on 32 vCPUs (AMD EPYC).", "Together these used 15 vCPU-hours."]}}